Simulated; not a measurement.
{"material": "amorphous SiO₂/largely crystalline HfO₂ with an oxide layer of 50% La and 50% Tm", "family": "dipole layers between amorphous silica and largely crystalline hafnia", "design": {"dopant": "La", "codopant": "Tm", "share": 50}, "added_cations_1e14_per_cm2": {"La": 3.63, "Tm": 3.63}, "method": "Learned potentials made this structure. NEP89 quenched the two films, and PET-MAD relaxed them, and then, with every mass set to 25 u, melted the middle of the stack at 5000 K, held it at 3200 K for 4.5 ps, cooled it to 1400 K in 9 ps and then to 100 K, and relaxed it. r²SCAN in our DFT code at 500 eV (PAW, Γ point, dipole correction) then relaxed it for up to 12 steps, towards 0.12 eV/Å. Atoms tagged 0 stayed where the potentials put them, and those tagged 2 moved as one body. The undoped stacks' and crystalline oxides' values were calculated beforehand in our DFT code, with the same PAW files. A threshold shift is the vacuum step of a blank, which is the same stack with a layer of HfO₂, less this stack's. The learned potential is poor for open 4f shells, so it melted Lu in place of Tm, and only the DFT relaxation tells the two apart. There Tm is trivalent, with its 4f electrons held in the core, so their levels are left out of the gap.", "check_against_measurements": "This method missed its check: for six elements, differences between mean shifts were 0.32 V off, where 0.25 was allowed and predicting no change gives 0.44. That supports a large change's direction, and not its size. The other quantities are unchecked. No measured shift was compared for Tm.", "limits": "There is no silicon channel, gate metal or fixed charge, and the layer was put at the interface by hand. The potentials have no explicit long-range electrostatics. PET-MAD's energies favour large dipoles more than r²SCAN's do, so it probably exaggerates differences between layers. The slab's free faces can set its gap. The melt's height is fixed by an assumed volume for each oxide, which the added thickness mostly repeats.", "note": "This is one small glass. Its step scatters from glass to glass by 0.6 to 1.2 V, depending on the layer, so only the mean of many is a prediction. A state's shares are as our DFT code divides it among the atoms, and another division would give other shares.", "caution": "Some of these results are doubtful; see the notes after them.", "zero_of_the_shifts": "The blank only adds HfO₂ to HfO₂, which should shift nothing, yet its vacuum step lies 0.26 ± 0.05 V from that of the stack with no layer, for an unknown cause. So the zero of these shifts is unsure by about that much, and those from the blank were mostly more negative than the measured ones.", "threshold_shift_of_all_cells_V": {"mean": -0.441, "standard_error": 0.075, "cells": 128, "mean_from_the_stack_with_no_layer": -0.177}, "r2SCAN": {"vacuum_step_hafnia_less_silica_eV": -1.601, "slab_gap_eV": 3.896, "highest_filled_state_shares": {"Si": 0.04, "O": 0.95, "Hf": 0.0, "Tm": 0.01, "La": 0.01}, "lowest_empty_state_shares": {"Si": 0.0, "O": 0.4, "Hf": 0.6, "Tm": 0.0, "La": 0.0}, "threshold_shift_V": 0.073, "largest_force_left_eV_per_angstrom": 0.16, "dopants": {"La": {"effective_coordination_number": 5.46, "oxygen_bond_angstrom": 2.415, "share_of_its_oxygens_on_Si": 0.6, "share_of_its_oxygens_on_Hf": 0.35}, "Tm": {"effective_coordination_number": 5.48, "oxygen_bond_angstrom": 2.22, "share_of_its_oxygens_on_Si": 0.3, "share_of_its_oxygens_on_Hf": 0.7}}, "Si_O_Si_bridges": 41, "oxygens_on_one_Si": 14, "O_O_bonds": 0}, "structure_from_the_learned_potentials": {"cell_angstrom": [10.5, 10.5, 29.0], "elements": "Si O O O O O O O O O Si O Si O O Si Si Si O O O O Si O O O O O Si O O Si O O O Si Si O O O O O O O O Si O Si O O Si Si Si O Si Si Si Si O O Si O O Si O O O Si O O Si O O O Hf Hf Hf O O Hf Hf O O O O Hf O O O Hf O O Hf O O O Hf O O Hf Hf Hf O Hf O O O O Hf O Hf O O O Hf Hf O O O O Hf O Hf O Hf O O O O Hf O O O O O O O Hf O O O O Hf Hf Tm O La La Tm Tm O O O O La O O O O O Tm O O La", "tags": "10111111100010110000100100100100111111000100100010111111100011001100011121121111111122221112121212122121122122222111212221212212122211211121122211111111111111111111", "positions_angstrom": [[7.195, 1.838, 13.086], [1.604, 3.578, 8.513], [8.898, 1.722, 9.504], [0.185, 2.988, 10.852], [9.879, 6.082, 11.92], [8.425, 9.688, 9.69], [10.092, 0.345, 11.392], [5.66, 4.582, 10.234], [5.675, 9.005, 10.448], [5.848, 6.997, 8.876], [1.526, 3.075, 6.98], [8.261, 9.441, 5.249], [9.539, 1.807, 10.971], [1.726, 1.472, 6.914], [8.142, 4.428, 10.889], [2.8, 8.786, 13.177], [8.939, 3.014, 5.895], [4.393, 4.19, 6.922], [9.164, 0.213, 7.372], [5.529, 4.785, 5.863], [3.326, 1.428, 16.916], [5.599, 0.946, 6.077], [9.341, 0.075, 5.754], [2.401, 10.04, 12.253], [7.541, 5.536, 7.433], [2.897, 3.779, 6.316], [4.418, 8.692, 13.369], [0.413, 10.182, 5.492], [8.28, 0.438, 8.692], [2.229, 7.395, 12.379], [4.138, 5.215, 8.155], [7.196, 8.347, 5.881], [10.195, 5.118, 9.422], [8.867, 8.592, 11.999], [1.714, 0.516, 9.896], [2.714, 0.773, 11.205], [1.642, 9.48, 9.346], [6.491, 5.951, 12.339], [1.435, 9.415, 7.732], [3.192, 10.084, 5.844], [8.231, 4.339, 5.191], [2.511, 2.148, 11.954], [5.116, 2.912, 7.618], [6.744, 0.899, 8.407], [8.278, 6.8, 9.739], [7.1, 5.345, 5.873], [7.702, 2.66, 6.918], [7.386, 6.855, 8.377], [3.072, 8.822, 9.726], [7.171, 6.848, 5.193], [0.885, 4.131, 9.848], [4.895, 5.797, 9.453], [3.757, 2.175, 15.542], [4.957, 3.205, 15.954], [4.478, 9.719, 9.683], [9.161, 5.67, 10.563], [9.581, 9.405, 10.813], [1.708, 10.411, 6.476], [7.702, 8.119, 7.41], [9.097, 1.572, 5.103], [6.663, 4.544, 11.519], [8.583, 2.107, 12.246], [4.488, 10.1, 8.073], [6.295, 1.896, 7.215], [0.386, 8.729, 10.094], [4.182, 0.59, 10.535], [5.653, 8.899, 5.899], [4.717, 10.113, 6.464], [10.487, 3.394, 6.406], [1.838, 4.958, 10.914], [2.88, 6.016, 11.705], [3.923, 6.445, 10.564], [4.697, 6.066, 23.897], [1.272, 6.315, 19.982], [10.244, 6.986, 18.406], [6.136, 9.57, 22.37], [7.71, 7.973, 16.049], [3.675, 4.776, 18.292], [6.49, 0.377, 12.9], [7.422, 1.022, 19.655], [2.499, 8.009, 19.659], [8.726, 2.777, 19.445], [6.884, 8.326, 14.218], [6.351, 6.096, 20.279], [2.255, 6.068, 23.846], [0.886, 2.569, 22.365], [9.948, 9.568, 23.897], [5.021, 0.819, 22.079], [4.316, 7.57, 18.817], [5.494, 9.962, 14.566], [8.789, 5.923, 19.389], [10.27, 7.819, 22.082], [5.272, 9.472, 18.016], [5.022, 7.817, 22.083], [4.029, 6.097, 16.041], [10.271, 4.319, 22.081], [8.548, 0.674, 16.001], [2.255, 2.569, 23.838], [9.968, 2.061, 16.218], [8.802, 4.317, 23.474], [6.139, 2.568, 22.375], [10.282, 2.266, 18.166], [9.948, 6.068, 23.896], [7.568, 7.714, 19.818], [6.679, 7.86, 17.948], [5.021, 4.317, 22.082], [2.297, 0.816, 21.883], [4.249, 1.035, 14.511], [0.887, 6.069, 22.371], [2.256, 9.572, 23.843], [3.549, 4.316, 23.471], [7.506, 2.571, 23.853], [7.549, 4.314, 21.89], [5.888, 0.872, 18.376], [7.515, 4.375, 19.757], [5.197, 6.082, 17.659], [7.549, 0.824, 21.89], [6.349, 4.428, 18.158], [7.548, 7.818, 21.889], [4.696, 9.567, 23.894], [3.549, 0.816, 23.468], [6.3, 2.64, 20.243], [6.136, 6.067, 22.372], [3.396, 9.888, 18.822], [3.55, 7.817, 23.472], [7.506, 9.572, 23.843], [8.625, 0.716, 18.054], [2.299, 4.32, 21.884], [1.32, 9.519, 20.329], [8.801, 7.818, 23.473], [9.95, 2.567, 23.894], [10.27, 0.818, 22.079], [1.534, 7.956, 17.854], [0.889, 2.42, 20.191], [4.697, 2.566, 23.897], [6.584, 9.552, 20.117], [3.446, 2.402, 19.686], [2.215, 0.845, 19.751], [7.506, 6.069, 23.845], [1.054, 0.703, 18.103], [6.623, 6.232, 16.013], [2.299, 7.818, 21.888], [0.886, 9.568, 22.369], [8.802, 0.818, 23.473], [4.86, 2.787, 18.191], [0.719, 4.106, 18.03], [1.331, 3.617, 13.118], [10.412, 7.465, 13.736], [2.262, 9.85, 16.694], [2.16, 4.183, 19.68], [7.51, 1.831, 14.68], [9.22, 9.424, 15.407], [2.541, 3.152, 15.033], [9.278, 8.46, 19.163], [5.37, 5.091, 14.429], [1.926, 8.852, 14.562], [6.754, 9.907, 16.306], [9.46, 6.984, 16.586], [4.303, 9.301, 16.284], [6.387, 3.28, 12.603], [6.711, 8.202, 12.042], [0.766, 5.524, 14.446], [3.397, 5.123, 12.932], [1.976, 5.144, 16.3]]}, "structure_after_r2SCAN": {"cell_angstrom": [10.5, 10.5, 29.0], "elements": "Si O O O O O O O O O Si O Si O O Si Si Si O O O O Si O O O O O Si O O Si O O O Si Si O O O O O O O O Si O Si O O Si Si Si O Si Si Si Si O O Si O O Si O O O Si O O Si O O O Hf Hf Hf O O Hf Hf O O O O Hf O O O Hf O O Hf O O O Hf O O Hf Hf Hf O Hf O O O O Hf O Hf O O O Hf Hf O O O O Hf O Hf O Hf O O O O Hf O O O O O O O Hf O O O O Hf Hf Tm O La La Tm Tm O O O O La O O O O O Tm O O La", "tags": "10111111100010110000100100100100111111000100100010111111100011001100011121121111111122221112121212122121122122222111212221212212122211211121122211111111111111111111", "positions_angstrom": [[7.346, 2.028, 12.938], [1.604, 3.578, 8.513], [8.872, 1.75, 9.461], [0.214, 3.063, 10.73], [9.679, 5.933, 11.953], [8.481, 9.702, 9.714], [10.152, 0.443, 11.324], [5.669, 4.482, 10.014], [5.785, 9.138, 10.337], [5.848, 6.997, 8.876], [1.526, 3.075, 6.98], [8.261, 9.441, 5.249], [9.609, 1.892, 10.861], [1.726, 1.472, 6.914], [8.201, 4.347, 10.47], [2.87, 8.766, 12.957], [8.939, 3.014, 5.895], [4.393, 4.19, 6.922], [9.164, 0.213, 7.372], [5.529, 4.785, 5.863], [3.845, 1.499, 16.534], [5.599, 0.946, 6.077], [9.341, 0.075, 5.754], [2.316, 10.02, 12.125], [7.541, 5.536, 7.433], [2.897, 3.779, 6.316], [4.482, 8.753, 13.02], [0.413, 10.182, 5.492], [8.28, 0.438, 8.692], [2.276, 7.346, 12.276], [4.138, 5.215, 8.155], [7.196, 8.347, 5.881], [10.424, 5.318, 9.443], [9.098, 8.606, 11.953], [1.755, 0.558, 9.805], [2.661, 0.835, 11.182], [1.722, 9.502, 9.321], [6.677, 5.93, 11.945], [1.435, 9.415, 7.732], [3.192, 10.084, 5.844], [8.231, 4.339, 5.191], [2.317, 2.141, 11.986], [5.116, 2.912, 7.618], [6.744, 0.899, 8.407], [8.302, 6.846, 9.733], [7.1, 5.345, 5.873], [7.702, 2.66, 6.918], [7.386, 6.855, 8.377], [3.14, 8.842, 9.737], [7.171, 6.848, 5.193], [1.024, 4.211, 9.877], [4.897, 5.786, 9.427], [3.906, 2.251, 15.093], [4.84, 3.571, 15.413], [4.506, 9.796, 9.687], [9.21, 5.646, 10.47], [9.717, 9.476, 10.776], [1.708, 10.411, 6.476], [7.702, 8.119, 7.41], [9.097, 1.572, 5.103], [6.76, 4.49, 11.186], [8.828, 2.314, 12.238], [4.488, 10.1, 8.073], [6.295, 1.896, 7.215], [0.474, 8.753, 10.064], [4.166, 0.644, 10.569], [5.653, 8.899, 5.899], [4.717, 10.113, 6.464], [10.487, 3.394, 6.406], [1.966, 4.879, 11.037], [3.012, 5.924, 11.796], [4.002, 6.388, 10.601], [5.005, 6.403, 23.312], [1.541, 6.601, 19.481], [10.604, 7.045, 17.73], [6.444, 9.906, 21.786], [7.97, 8.224, 15.618], [4.013, 5.088, 17.818], [6.828, 0.516, 12.742], [7.77, 1.328, 19.103], [2.75, 8.329, 19.142], [9.035, 3.109, 18.76], [6.986, 8.287, 13.84], [6.663, 6.419, 19.646], [2.563, 6.405, 23.261], [1.193, 2.905, 21.78], [10.256, 9.905, 23.312], [5.329, 1.156, 21.494], [4.597, 7.908, 18.419], [5.611, 10.01, 14.124], [9.115, 6.174, 18.832], [10.578, 8.155, 21.498], [5.51, 9.798, 17.538], [5.33, 8.154, 21.499], [4.574, 6.518, 15.657], [10.579, 4.656, 21.496], [8.709, 0.896, 15.568], [2.563, 2.905, 23.254], [10.155, 2.355, 15.541], [9.109, 4.653, 22.889], [6.446, 2.905, 21.791], [10.596, 2.665, 17.484], [10.256, 6.404, 23.312], [7.974, 8.025, 19.238], [6.931, 8.214, 17.478], [5.329, 4.654, 21.498], [2.605, 1.152, 21.299], [4.453, 1.154, 14.049], [1.194, 6.406, 21.786], [2.563, 9.908, 23.259], [3.857, 4.652, 22.886], [7.814, 2.907, 23.268], [7.857, 4.65, 21.305], [6.27, 1.173, 17.835], [7.819, 4.657, 19.181], [5.566, 6.393, 17.346], [7.857, 1.16, 21.305], [6.639, 4.625, 17.613], [7.856, 8.154, 21.304], [5.004, 9.904, 23.31], [3.857, 1.153, 22.884], [6.63, 2.938, 19.694], [6.443, 6.403, 21.788], [3.643, 10.169, 18.363], [3.858, 8.153, 22.888], [7.814, 9.908, 23.259], [9.006, 0.968, 17.535], [2.607, 4.656, 21.3], [1.541, 9.873, 19.75], [9.108, 8.154, 22.888], [10.257, 2.903, 23.309], [10.578, 1.154, 21.494], [1.823, 8.184, 17.339], [1.141, 2.766, 19.572], [5.004, 2.902, 23.313], [6.956, 9.873, 19.576], [3.711, 2.722, 19.156], [2.46, 1.187, 19.155], [7.814, 6.406, 23.261], [1.363, 1.109, 17.449], [7.153, 6.385, 15.798], [2.606, 8.154, 21.304], [1.194, 9.905, 21.784], [9.11, 1.154, 22.889], [5.137, 3.034, 17.668], [0.979, 4.565, 17.4], [0.755, 3.26, 13.287], [10.572, 7.397, 13.573], [2.48, 10.009, 16.22], [2.421, 4.535, 19.102], [7.554, 2.262, 14.519], [9.409, 9.681, 14.961], [2.446, 2.899, 14.8], [9.633, 8.613, 18.394], [5.958, 5.347, 14.168], [2.083, 8.826, 14.386], [6.955, 10.144, 15.788], [9.79, 7.183, 15.921], [4.52, 9.445, 15.852], [6.493, 3.315, 12.304], [7.005, 8.106, 11.635], [0.952, 5.358, 14.121], [3.74, 5.301, 13.075], [2.708, 5.209, 15.557]]}, "notes_on_the_results": {"known_limit": "Where our DFT code holds a lanthanide's 4f shell in the core, it uses pslibrary's PAW files with an added f projector. That projector was set by agreement with VASP, so a repeat in VASP isn't wholly independent. "}, "run_times": ["melt and quench of 2 cells with the learned potential PET-MAD, 64 runs (164 atoms): 2,121 to 5,505 s each on 4 vCPUs (AMD EPYC, Intel Xeon).", "r²SCAN relaxation in our DFT code, 128 runs (164 atoms): 119 to 1,366 s each on 16 vCPUs (AMD EPYC, Intel Xeon).", "HSE06 single point in our DFT code, 4 runs (164 atoms): 464 to 1,400 s each on 16 vCPUs (AMD EPYC, Intel Xeon)."]}